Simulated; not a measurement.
{"material": "Sn(100) on LiNbO₃(11−20) (lithium niobate structure)", "family": "metal films on oxides and halides", "design": {"metal": "Sn(100)", "substrate": "LiNbO3(11-20)"}, "interface": "Sn(100) on LiNbO₃(11−20) (lithium niobate structure)", "metal_structure": "β-tin", "model": "A clean film on a clean face, at 0 K. It is strained to a common cell with at least six of its atoms to a layer, and never to a smaller one or a multiple of that, even where the two lattices match, so it usually meets the face at many different sites. The work of adhesion is the work to part them, or twice the metal's surface energy if that is less. The contact angle follows from it by the Young–Dupré equation.", "method": "r²SCAN+rVV10 with PAW at 450 eV, in the DFT code. The learned potential PET-MAD searched for the face's reconstruction and the film's placing, and DFT relaxed the lowest that it found, with the ceramic's lower half held and the film's outer layers rigid. There is no dipole correction. Each material's crystal and surface energy, and an insulator's band edges, were calculated once beforehand, and aren't among this design's timed runs.", "check_against_measurements": {"summary": "The work of adhesion was compared with published wetting, mostly read at second hand (Harding 1970, Ogino 1973, Li 1992, Gladkikh 2015, and others). Nearly all is of liquid drops, whose works were divided by 0.78, the median ratio of the liquids' measured tensions to the calculated surface energies. On 46 pairs, changes were 0.73 J/m² off, against 0.84 for predicting none, but changes of substrate alone were no better than predicting none, and Fe, Co and Ni on silica came out about 1 J/m² too low. So the least change is supported only for a change of metal. A single contact angle, fitted to all pairs, does better, at 0.60. Pairs that reacted in the laboratory were left out, though some are allowed here, such as Ti on MgO. The angle was not scored, and the height and the barrier are unchecked. Three pairs that were found later, on Y₂O₃ and BaTiO₃, were missed by 0.4 to 0.6 J/m², and leave those figures nearly as they are. Only 16 of the listed crystals were compared, so the rest are unchecked, as are films of Sb, Bi and compounds.", "properties": {"work of adhesion": {"bar": "missed, with an error in a change of 0.73 J/m² where at most 0.45 was allowed, and 73% of signs right where 80% were needed", "least_change_taken_as_resolved": "0.8 J/m²"}}, "failed": {"a work of adhesion's change between two substrates": "an error in a change of 0.68 J/m², against a bar of 0.45 and 0.60 for predicting no change"}}, "known_limit": "The work to part is the strained film's, while the metal's surface energy is the unstrained one. The contact angle, the cap on the work of adhesion and any interface energy therefore mix the two, and may be biased where the strain changes the film's area by over 5%, as it does in this cell. The size of that bias wasn't calculated.", "warnings": ["A barrier below about 1 eV may be no barrier at all, since r²SCAN's Fermi level stops near its own conduction edge, which lies up to 0.8 eV below HSE06's.", "There is no Hubbard U, and no spin unless the metal is a magnet, so electrons that pass to the oxide's cations are poorly described.", "To fit the cell, the film is strained by over 7% in one direction, far more than a thick film would hold. The work to part is that strained film's, while the metal's surface energy, which sets the contact angle and caps the work of adhesion, is the unstrained one."], "work_of_adhesion_J_per_m2": 0.37, "work_to_part_J_per_m2": 0.37, "work_to_part_before_sides_relax_J_per_m2": 0.6, "work_to_part_by_PET_MAD_J_per_m2": 0.21, "contact_angle_degrees": 112, "metal_surface_energy_J_per_m2": 0.59, "ceramic_surface_energy_mean_of_both_faces_J_per_m2": 1.41, "first_layer_above_highest_ceramic_atom_angstrom": 2.31, "first_layer_to_nearest_ceramic_atom": {"Sn–O": {"least_angstrom": 2.24, "mean_angstrom": 2.98}, "Sn–Li": {"least_angstrom": 3.37, "mean_angstrom": 3.66}, "Sn–Nb": {"least_angstrom": 3.28, "mean_angstrom": 3.87}}, "in_the_top_angstrom_of_a_cell_of_the_bare_face": "3 O, 2 Li and 2 Nb", "area_angstrom2": 122.6, "film_principal_strains": [0.0953, 0.0082], "angle_as_laid_between_film_shortest_in_plane_bond_and_face_shortest_repeat_degrees": 22.0, "k_mesh": [3, 2, 1], "electron_barrier_with_HSE06_edges_eV": 0.61, "ceramic_HSE06_gap_on_its_mesh_eV": 5.07, "barrier_range_over_the_middle_atoms_eV": 0.67, "barrier_definition": "The bulk's HSE06 conduction edge, lined up on the electrostatic potential at the slab's middle atoms, less the slab's r²SCAN+rVV10 Fermi level. The range is the span of those atoms' line-ups. That span is between single sites of a thin, relaxed slab, and isn't the mean's error. In 173 test designs the innermost atoms alone moved the mean by at most about 0.25 eV.", "bulk_HSE06_and_r2SCAN_edges_seconds_on_16_CPUs": 8, "crystals": ["LiNbO₃ is indexed in R3c, with a = 5.114 Å, c = 13.845 Å, as DFT relaxed it. It started from the Crystallography Open Database's entry 2101175, which PET-MAD relaxed first."], "structure_relaxed_by_PET_MAD": {"cell_angstrom": [[-8.01, -5.455, 0.0], [6.465, -10.909, 0.0], [0.0, 0.0, 31.745]], "elements": ["O", "O", "O", "O", "O", "O", "O", "O", "O", "Li", "Li", "Li", "Li", "Li", "Li", "Nb", "Nb", "Nb", "Nb", "Nb", "Nb", "O", "O", "O", "O", "O", "O", "O", "O", "O", "O", "O", "O", "O", "O", "O", "O", "O", "O", "Li", "Li", "Li", "Li", "Li", "Li", "Nb", "Nb", "Nb", "Nb", "Nb", "Nb", "O", "O", "O", "O", "O", "O", "O", "O", "O", "O", "O", "O", "O", "O", "O", "O", "O", "O", "Li", "Li", "Li", "Li", "Li", "Li", "Nb", "Nb", "Nb", "Nb", "Nb", "Nb", "O", "O", "O", "O", "O", "O", "O", "O", "O", "O", "O", "O", "O", "O", "O", "O", "O", "O", "Li", "Li", "Li", "Li", "Li", "Li", "Nb", "Nb", "Nb", "Nb", "Nb", "Nb", "O", "O", "O", "O", "O", "O", "O", "O", "O", "Sn", "Sn", "Sn", "Sn", "Sn", "Sn", "Sn", "Sn", "Sn", "Sn", "Sn", "Sn", "Sn", "Sn", "Sn", "Sn", "Sn", "Sn", "Sn", "Sn", "Sn", "Sn", "Sn", "Sn", "Sn", "Sn", "Sn", "Sn", "Sn", "Sn", "Sn", "Sn", "Sn", "Sn", "Sn", "Sn", "Sn", "Sn", "Sn", "Sn", "Sn", "Sn", "Sn", "Sn", "Sn", "Sn", "Sn", "Sn"], "positions_angstrom": [[2.347, -4.038, 5.5], [-5.148, -4.038, 5.5], [1.832, -9.493, 5.5], [-2.151, -5.815, 5.59], [4.829, -11.269, 5.59], [-2.666, -11.269, 5.59], [0.164, -2.372, 5.725], [-0.867, -13.281, 5.725], [-0.352, -7.826, 5.725], [-0.377, -4.988, 6.167], [-1.407, -15.897, 6.167], [-0.892, -10.443, 6.167], [-4.532, -10.804, 6.216], [-4.017, -5.349, 6.216], [2.962, -10.804, 6.216], [-2.118, -7.36, 6.498], [-1.603, -1.906, 6.498], [-2.633, -12.815, 6.498], [-6.047, -8.039, 6.416], [0.933, -13.493, 6.416], [1.448, -8.039, 6.416], [-4.104, -7.449, 6.51], [2.875, -12.904, 6.51], [3.391, -7.449, 6.51], [-6.34, -5.956, 7.259], [0.64, -11.411, 7.259], [1.155, -5.956, 7.259], [-1.911, -9.328, 7.388], [-1.396, -3.874, 7.388], [-2.426, -14.783, 7.388], [-1.617, -6.659, 8.132], [-1.102, -1.205, 8.132], [-2.132, -12.114, 8.132], [1.561, -3.222, 8.112], [0.531, -14.132, 8.112], [1.046, -8.677, 8.112], [-4.396, -10.332, 8.302], [-3.88, -4.878, 8.302], [3.1, -10.332, 8.302], [-4.627, -8.245, 9.195], [2.353, -13.7, 9.195], [2.868, -8.245, 9.195], [-0.166, -2.682, 9.07], [-1.196, -13.591, 9.07], [-0.681, -8.136, 9.07], [1.601, -5.2, 8.887], [-5.894, -5.2, 8.887], [1.086, -10.655, 8.887], [-2.608, -10.237, 8.903], [-2.092, -4.782, 8.903], [4.888, -10.237, 8.903], [-0.107, -4.854, 9.646], [-1.138, -15.763, 9.646], [-0.622, -10.308, 9.646], [-2.762, -8.636, 9.888], [-2.247, -3.182, 9.888], [4.733, -8.636, 9.888], [-5.348, -6.616, 9.973], [1.632, -12.07, 9.973], [2.147, -6.616, 9.973], [-5.63, -9.343, 10.59], [-5.132, -3.878, 10.597], [1.865, -9.344, 10.594], [-2.478, -5.895, 10.691], [4.481, -11.337, 10.69], [-3.008, -11.349, 10.679], [0.152, -2.15, 10.976], [-0.869, -13.03, 10.974], [-0.377, -7.622, 10.973], [-0.446, -5.353, 11.394], [-7.946, -5.393, 11.397], [-0.957, -10.835, 11.421], [3.18, -5.456, 11.438], [-4.294, -5.449, 11.415], [2.675, -10.876, 11.506], [-2.354, -7.549, 11.557], [-1.835, -2.059, 11.605], [-2.865, -12.996, 11.566], [-6.086, -7.873, 11.604], [0.897, -13.316, 11.605], [1.401, -7.874, 11.609], [-4.126, -7.56, 12.211], [2.83, -13.0, 12.232], [3.369, -7.578, 12.214], [-6.33, -5.911, 12.383], [0.654, -11.361, 12.44], [1.134, -5.921, 12.372], [-1.878, -9.357, 12.46], [-1.356, -3.901, 12.444], [-2.361, -14.838, 12.392], [-1.729, -6.733, 13.347], [-1.204, -1.282, 13.288], [-2.213, -12.133, 13.288], [1.622, -3.082, 13.383], [0.537, -14.02, 13.402], [1.045, -8.603, 13.346], [-4.428, -10.372, 13.309], [-3.896, -4.877, 13.234], [3.066, -10.328, 13.495], [-4.49, -7.87, 14.229], [-3.937, -2.472, 14.236], [3.101, -7.885, 14.232], [-0.155, -2.708, 14.114], [-1.366, -13.518, 14.383], [-0.639, -8.127, 14.224], [1.576, -5.137, 13.984], [-5.893, -5.068, 13.943], [1.068, -10.58, 14.043], [-2.636, -10.284, 13.867], [-2.106, -4.871, 13.835], [4.927, -10.202, 13.894], [-0.15, -4.732, 14.662], [-1.145, -15.801, 14.685], [-0.659, -10.199, 14.715], [-3.124, -9.006, 15.174], [-2.618, -3.703, 15.231], [-3.281, -14.202, 14.953], [-5.144, -6.244, 15.182], [1.675, -11.899, 15.201], [2.15, -6.441, 15.057], [-2.984, -15.956, 17.827], [0.54, -21.207, 17.913], [-0.024, -14.139, 17.825], [3.267, -19.691, 17.351], [-5.753, -17.414, 17.406], [-2.476, -23.069, 17.766], [-1.282, -18.589, 17.866], [-4.461, -13.132, 17.778], [1.452, -17.028, 17.416], [-1.798, -11.514, 17.757], [-4.173, -20.26, 17.408], [-7.151, -14.678, 17.744], [-2.755, -19.565, 20.459], [-5.95, -14.094, 20.451], [-0.018, -17.701, 20.489], [-3.272, -12.298, 20.468], [2.6, -15.922, 20.503], [-0.63, -10.46, 20.379], [-4.17, -16.703, 20.475], [-0.924, -22.164, 20.443], [-1.437, -14.879, 20.439], [1.86, -20.246, 20.482], [-6.759, -18.432, 20.421], [-3.602, -23.958, 20.421], [-3.256, -16.094, 23.311], [-0.024, -21.548, 23.311], [-0.586, -14.276, 23.311], [2.646, -19.73, 23.311], [-5.926, -17.912, 23.311], [-2.694, -23.367, 23.311], [-0.972, -18.367, 23.311], [-4.205, -12.912, 23.311], [1.698, -16.548, 23.311], [-1.535, -11.094, 23.311], [-3.642, -20.185, 23.311], [-6.875, -14.73, 23.311], [-2.975, -19.73, 26.245], [-6.207, -14.276, 26.245], [-0.305, -17.912, 26.245], [-3.537, -12.458, 26.245], [2.365, -16.094, 26.245], [-0.867, -10.639, 26.245], [-3.924, -16.549, 26.245], [-0.691, -22.003, 26.245], [-1.254, -14.73, 26.245], [1.979, -20.185, 26.245], [-6.594, -18.367, 26.245], [-3.361, -23.821, 26.245]]}, "structure_relaxed_by_DFT": {"cell_angstrom": [[-8.01, -5.455, 0.0], [6.465, -10.909, 0.0], [0.0, 0.0, 31.745]], "elements": ["O", "O", "O", "O", "O", "O", "O", "O", "O", "Li", "Li", "Li", "Li", "Li", "Li", "Nb", "Nb", "Nb", "Nb", "Nb", "Nb", "O", "O", "O", "O", "O", "O", "O", "O", "O", "O", "O", "O", "O", "O", "O", "O", "O", "O", "Li", "Li", "Li", "Li", "Li", "Li", "Nb", "Nb", "Nb", "Nb", "Nb", "Nb", "O", "O", "O", "O", "O", "O", "O", "O", "O", "O", "O", "O", "O", "O", "O", "O", "O", "O", "Li", "Li", "Li", "Li", "Li", "Li", "Nb", "Nb", "Nb", "Nb", "Nb", "Nb", "O", "O", "O", "O", "O", "O", "O", "O", "O", "O", "O", "O", "O", "O", "O", "O", "O", "O", "Li", "Li", "Li", "Li", "Li", "Li", "Nb", "Nb", "Nb", "Nb", "Nb", "Nb", "O", "O", "O", "O", "O", "O", "O", "O", "O", "Sn", "Sn", "Sn", "Sn", "Sn", "Sn", "Sn", "Sn", "Sn", "Sn", "Sn", "Sn", "Sn", "Sn", "Sn", "Sn", "Sn", "Sn", "Sn", "Sn", "Sn", "Sn", "Sn", "Sn", "Sn", "Sn", "Sn", "Sn", "Sn", "Sn", "Sn", "Sn", "Sn", "Sn", "Sn", "Sn", "Sn", "Sn", "Sn", "Sn", "Sn", "Sn", "Sn", "Sn", "Sn", "Sn", "Sn", "Sn"], "positions_angstrom": [[2.347, -4.038, 5.5], [-5.148, -4.038, 5.5], [1.832, -9.493, 5.5], [-2.151, -5.815, 5.59], [4.829, -11.269, 5.59], [-2.666, -11.269, 5.59], [0.164, -2.372, 5.725], [-0.867, -13.281, 5.725], [-0.352, -7.826, 5.725], [-0.377, -4.988, 6.167], [-1.407, -15.897, 6.167], [-0.892, -10.443, 6.167], [-4.532, -10.804, 6.216], [-4.017, -5.349, 6.216], [2.962, -10.804, 6.216], [-2.118, -7.36, 6.498], [-1.603, -1.906, 6.498], [-2.633, -12.815, 6.498], [-6.047, -8.039, 6.416], [0.933, -13.493, 6.416], [1.448, -8.039, 6.416], [-4.104, -7.449, 6.51], [2.875, -12.904, 6.51], [3.391, -7.449, 6.51], [-6.34, -5.956, 7.259], [0.64, -11.411, 7.259], [1.155, -5.956, 7.259], [-1.911, -9.328, 7.388], [-1.396, -3.874, 7.388], [-2.426, -14.783, 7.388], [-1.617, -6.659, 8.132], [-1.102, -1.205, 8.132], [-2.132, -12.114, 8.132], [1.561, -3.222, 8.112], [0.531, -14.132, 8.112], [1.046, -8.677, 8.112], [-4.396, -10.332, 8.302], [-3.88, -4.878, 8.302], [3.1, -10.332, 8.302], [-4.627, -8.245, 9.195], [2.353, -13.7, 9.195], [2.868, -8.245, 9.195], [-0.166, -2.682, 9.07], [-1.196, -13.591, 9.07], [-0.681, -8.136, 9.07], [1.601, -5.2, 8.887], [-5.894, -5.2, 8.887], [1.086, -10.655, 8.887], [-2.608, -10.237, 8.903], [-2.092, -4.782, 8.903], [4.888, -10.237, 8.903], [-0.107, -4.854, 9.646], [-1.138, -15.763, 9.646], [-0.622, -10.308, 9.646], [-2.762, -8.636, 9.888], [-2.247, -3.182, 9.888], [4.733, -8.636, 9.888], [-5.348, -6.616, 9.973], [1.632, -12.07, 9.973], [2.147, -6.616, 9.973], [-5.628, -9.361, 10.57], [-5.116, -3.89, 10.565], [1.861, -9.352, 10.55], [-2.497, -5.9, 10.655], [4.48, -11.327, 10.648], [-3.013, -11.366, 10.632], [0.147, -2.149, 10.924], [-0.864, -13.052, 10.93], [-0.388, -7.599, 10.924], [-0.416, -5.366, 11.415], [-7.977, -5.322, 11.451], [-0.986, -10.847, 11.458], [3.158, -5.473, 11.486], [-4.296, -5.438, 11.441], [2.642, -10.907, 11.429], [-2.355, -7.536, 11.592], [-1.808, -2.019, 11.643], [-2.864, -12.998, 11.629], [-6.12, -7.899, 11.611], [0.878, -13.324, 11.591], [1.37, -7.881, 11.594], [-4.147, -7.56, 12.199], [2.841, -12.981, 12.207], [3.341, -7.572, 12.202], [-6.337, -5.915, 12.372], [0.714, -11.359, 12.416], [1.19, -5.915, 12.37], [-1.96, -9.386, 12.425], [-1.38, -3.905, 12.397], [-2.436, -14.832, 12.43], [-1.67, -6.702, 13.26], [-1.168, -1.214, 13.232], [-2.15, -12.084, 13.175], [1.568, -3.128, 13.313], [0.531, -14.035, 13.314], [0.976, -8.67, 13.233], [-4.45, -10.451, 13.682], [-3.904, -4.865, 13.371], [3.049, -10.251, 13.819], [-4.564, -7.978, 14.194], [-3.945, -2.563, 14.156], [2.968, -8.075, 14.174], [-0.134, -2.63, 14.274], [-1.236, -13.394, 14.371], [-0.512, -7.948, 14.374], [1.599, -5.28, 14.083], [-5.863, -5.118, 13.948], [1.101, -10.662, 14.082], [-2.542, -10.196, 13.982], [-2.026, -4.81, 13.863], [4.974, -10.086, 14.1], [-0.151, -4.73, 14.651], [-1.104, -15.649, 14.692], [-0.662, -10.239, 14.713], [-2.932, -8.719, 15.028], [-2.462, -3.504, 15.121], [-3.233, -13.942, 14.873], [-5.296, -6.416, 15.113], [1.515, -12.115, 15.105], [1.762, -6.807, 14.967], [-3.053, -16.186, 17.315], [0.588, -21.222, 17.5], [-0.134, -14.212, 17.532], [3.282, -19.58, 17.294], [-5.793, -17.551, 17.34], [-2.409, -23.001, 17.491], [-1.243, -18.64, 17.597], [-4.429, -13.205, 17.557], [1.511, -16.983, 17.357], [-1.854, -11.514, 17.429], [-4.113, -20.208, 17.33], [-7.108, -14.696, 17.43], [-2.566, -19.495, 20.216], [-5.841, -14.091, 20.165], [0.059, -17.6, 20.201], [-3.226, -12.167, 20.201], [2.759, -15.848, 20.265], [-0.543, -10.432, 19.989], [-4.149, -16.756, 20.106], [-0.907, -22.217, 20.059], [-1.55, -14.872, 20.111], [1.734, -20.252, 20.167], [-6.838, -18.526, 20.176], [-3.632, -23.99, 20.152], [-3.236, -16.116, 22.982], [-0.003, -21.571, 22.982], [-0.566, -14.298, 22.982], [2.667, -19.753, 22.982], [-5.906, -17.934, 22.982], [-2.673, -23.389, 22.982], [-0.952, -18.389, 22.982], [-4.184, -12.934, 22.982], [1.718, -16.571, 22.982], [-1.514, -11.116, 22.982], [-3.622, -20.207, 22.982], [-6.854, -14.753, 22.982], [-2.954, -19.753, 25.916], [-6.187, -14.298, 25.916], [-0.284, -17.935, 25.916], [-3.517, -12.48, 25.916], [2.386, -16.116, 25.916], [-0.847, -10.662, 25.916], [-3.903, -16.571, 25.916], [-0.671, -22.026, 25.916], [-1.233, -14.753, 25.916], [1.999, -20.207, 25.916], [-6.573, -18.389, 25.916], [-3.341, -23.844, 25.916]]}, "run_times": ["search of a film's placings with PET-MAD (168 atoms): 192 s on 16 vCPUs (AMD EPYC).", "r²SCAN+rVV10 relaxation of a slab, 5 runs (48 to 168 atoms): 40 to 1,104 s each on 16 vCPUs (AMD EPYC).", "r²SCAN+rVV10 levels of a slab (168 atoms): 261 s on 16 vCPUs (Intel Xeon)."]}